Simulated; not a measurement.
{"fragment": "OH", "formula": "HO", "covered_by": "F*, 12 in the cell, or 11.6 a nm²", "face": "Ir(111)", "about": "Part of a network of reactions for the thermal atomic layer deposition of Ir on itself. The slab was cut from the crystal at rev-vdW-DF2's lattice (a = 3.859 Å), and is 11.1 Å thick, with its lowest 67% of atoms held. In rev-vdW-DF2's tests of this slab with Cl, CO and an adatom, a finer k-mesh than the energies' moved an energy of adsorption by up to 0.02 eV (1.0%), a wider cell (where the site was the same) by 0.05 eV (2.3%), and more held layers by 0.06 eV (2.9%), where the percentages are of those energies' mean size.", "method": "Plane-wave PAW DFT in our DFT code. rev-vdW-DF2 made the structures and vibrations, from starts that learned potentials proposed, and r²SCAN+rVV10, optB88-vdW and RPBE are single points on those structures. optB88-vdW is close kin to rev-vdW-DF2, so their agreement shows little. RPBE has no dispersion, so it binds large fragments too weakly, to the slab and to each other. A star marks what is adsorbed. Energies are electronic, with no zero-point energy unless they say so. PET-MAD ran with D3 dispersion. The slab is Ir96, with its lowest 64 atoms held, in a cell of 1.03 nm² by 27.5 Å, with a dipole correction. Its k-mesh is 2×2 shifted for structures and 3×3 shifted for energies, which are extrapolated from a Gaussian smearing of 0.2 eV. Each energy had a search for lower electronic states. rev-vdW-DF2's also tested for a magnet, and the other methods have spin only where it found one. In a bond or a structure the slab's atoms are marked (s) and the layer's (l), and z is from the slab's highest atom under the layer alone. Atoms count as bonded within 1.22 times the sum of their covalent radii plus 0.1 Å, and hollows of different stacking aren't told apart. Wavenumbers are with the slab held still, so by the reduced mass the stretch of a bond to one of its atoms is too low, by up to about half where that atom is much the lighter. The layer is held still too, so the stretch of a heavy atom's bond to one of its light atoms can be several times too low. The layer's copies are spectators, and whatever the equation names is added to them. Every structure has that same count, which stay whole on the slab but are arranged anew, and its energy is taken against the layer alone, as its own search arranged it, which needn't be the lowest way. What is added can squeeze the spectators into the rest of a small cell, which can cost more than on a wide face at this coverage. Only a metal atom that is added, bare or in a complex, may bond to spectators, and not if one of its ligands is their like. Any other bond to one counts as another species, and so as another step. Whether such a layer would form, or last at a process's temperature, isn't tested here.", "the_layer_alone_in_rev-vdW-DF2": {"copies_by_their_bonds": {"F to 1 Ir": 12}}, "known_errors": ["Against 9 binding energies of H, O and small molecules on Ru, Rh and Ir, derived from measurements, the mean absolute error was 0.33 eV (29% of the mean size) in rev-vdW-DF2, 0.49 (43%) in r²SCAN+rVV10, 0.33 (29%) in optB88-vdW and 0.29 (25%) in RPBE. In rev-vdW-DF2, all of them were too strong. RPBE's error is mostly that of NH₃ and two alkanes, which it binds too weakly or not at all. In rev-vdW-DF2, 7 differences between them of over 0.2 eV (0.61 on average) were 25% off, and 100% had the right sign. So rev-vdW-DF2 missed our pass mark (0.2 eV and 25%, with differences under 50% off and 85% right in sign). Trends between faces are barely tested. No measured case had a halogen, a precursor or a large ligand, or was on Mo or a compound.", "That check is of clean faces. Among spectators only two values were checked, water's binding among O on Ru and CO's barrier to burning among O on Rh (with 0.44 of a layer, against the measured 0.5), and the mean absolute error was 0.18 eV (20% of the mean size) in rev-vdW-DF2, 0.33 (37%) in r²SCAN+rVV10, 0.18 (21%) in optB88-vdW and 0.27 (30%) in RPBE. These are too few for a pass.", "A lower arrangement may exist. A fragment that is no step's reactant has seldom had such a start.", "Of 161 random states and tops on covered faces, a search twice as long from another seed found one lower by over 0.1 eV for 29 (18%), by 1.12 eV at most, and only a higher one for 25. It found one for 1 of the 2 that had none.", "In 14 random cases with no spin in the narrower cells, VASP's r²SCAN+rVV10 gave the saddles' heights over their two ends within 0.008 eV of this program's on average (1.0% of their mean size), and 0.04 eV at worst."], "search": "The learned potential PET-MAD relaxed 72 starts, and then 32 changes to the lowest. Some were set aside, as it bonded to a spectator (7 starts). Another learned potential relaxed the lowest again. DFT relaxed 5 of the proposed structures.", "reaction": "H2O(g) → OH* + 0.5 H2(g)", "its_energy_eV": {"covered": {"rev-vdW-DF2": -0.25, "r²SCAN+rVV10": -0.36, "optB88-vdW": -0.28, "RPBE": 0.33, "range": "0.69 eV, 226% of their mean size (0.11 eV without RPBE)", "signs": "differ, but only by RPBE's"}, "clean": {"rev-vdW-DF2": 0.2, "r²SCAN+rVV10": 0.1, "optB88-vdW": 0.18, "RPBE": 0.67}}, "rise_from_the_clean_face_eV": {"rev-vdW-DF2": -0.45, "r²SCAN+rVV10": -0.46, "optB88-vdW": -0.45, "RPBE": -0.34, "range": "0.12 eV, 28% of their mean size (0.01 eV without RPBE)", "signs": "agree"}, "in_rev-vdW-DF2": {"bonded": "O to 2 Ir", "bonded_on_the_clean_face": "O to 2 Ir", "bonds_to_the_slab_Å": {"O1–Ir(s)": [2.1, 2.11]}, "own_bonds_Å": {"O1–H2": 1.01}, "bader_charge_e": -0.28, "bader_charges_e": {"O1": -0.91, "H2": 0.63}, "work_function_eV": {"the_layer_alone": 8.29, "with_it": 8.13}, "wavenumbers_cm-1": "249 290 476 967 974 3006", "to_the_nearest_spectators_Å": ["H2–F(l) 1.60", "H2–F(l) 3.12", "H2–F(l) 3.13"], "structure_Å": "O1 0.00 0.00 1.63; H2 0.77 0.45 2.10; Ir(s) 0.74 -1.07 -0.03; Ir(s) -0.60 1.20 -0.01; F(l) 2.15 1.25 1.92; F(l) 3.48 -1.09 1.89; F(l) 0.78 3.57 1.89"}, "run_times": ["a search for a fragment's layers with the learned potential PET-MAD (118 atoms): 2,085 s on 16 vCPUs (AMD EPYC).", "anneals by molecular dynamics, and relaxations with a learned potential, and not DFT (108 atoms): 127 s on one shared H100.", "relaxations with a learned potential, and not DFT, 2 runs (108 to 110 atoms): 1 s each on one shared H100.", "rev-vdW-DF2 relaxation of a slab in our DFT code, 9 runs (108 to 110 atoms): 71 to 156 s each on 16 vCPUs (AMD EPYC, Intel Xeon).", "rev-vdW-DF2 single point on a slab in our DFT code, with a search for lower electronic states, 3 runs (108 to 110 atoms): 63 to 618 s each on 16 vCPUs (AMD EPYC).", "a search for a fragment's poses with the learned potential PET-MAD (98 atoms): 75 s on 16 vCPUs (AMD EPYC).", "a search for a fragment's poses among spectators with the learned potential PET-MAD (110 atoms): 474 s on 16 vCPUs (Intel Xeon).", "r²SCAN+rVV10 single point on a slab in our DFT code, with a search for lower electronic states, 2 runs (108 to 110 atoms): 305 to 386 s each on 16 vCPUs (AMD EPYC).", "optB88-vdW single point on a slab in our DFT code, with a search for lower electronic states, 2 runs (108 to 110 atoms): 67 to 287 s each on 16 vCPUs (AMD EPYC, Intel Xeon).", "RPBE single point on a slab in our DFT code, with a search for lower electronic states, 2 runs (108 to 110 atoms): 52 to 69 s each on 16 vCPUs (AMD EPYC).", "rev-vdW-DF2 force constants of an adsorbate by finite differences in our DFT code (110 atoms): 363 s on 16 vCPUs (AMD EPYC)."]}